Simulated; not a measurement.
{"formula": "RbCoSbCl6", "space_group": "P312", "property": "magnetic ground state among collinear orders", "method": {"name": "r²SCAN+U+rVV10 (U = 2.3 eV on Co)", "program": "dft", "known_error": "On oxides and halides with a U in our tests, it told rightly whether a magnet has a net moment or is an antiferromagnet in 158 of 184, missed measured ordered moments by 0.3 μB on average, and gave an order to 10 of 11 that really have none. Its competing phases and elements may have used any of our builds. Put on one zero, their energies agreed within 0.13 meV per atom in nine of ten, but about one magnetic run in fifty ended in another state."}, "notes": ["The moments are spins alone, and a site's is that within a sphere whose radius is about 0.4 of its atom's shortest bond.", "The values with spin–orbit coupling rest on a further run, with no atom moved and the spins started along c. All the others leave it out.", "In our tests on five chlorides and bromides, the gap in r²SCAN with a U was up to 1.5 eV too narrow."], "caution": "Some of these results are doubtful; see the notes after them.", "structure": {"cell": {"a": 6.633, "c": 7.169}, "sites": [["Rb", "1a", 0, 0, 0], ["Co", "1d", "1/3", "2/3", 0.5], ["Sb", "1f", "2/3", "1/3", 0.5], ["Cl", "6l", 0.0228, 0.3753, 0.7005]], "relaxed_in": "r²SCAN+U+rVV10 (U = 2.3 eV on Co)", "starting_structure": "a calculated one from the Alexandria database"}, "values": {"magnetic_order": "ferromagnetic", "kind_of_order_is_decided_in_this_method": false, "net_moment_μB_per_formula_unit": 3.0, "magnetisation_T": 0.13, "site_moments_μB": {"Co": 2.69, "Cl": 0.03}, "with_spin_orbit": {"sizes_of_spin_moments_μB": {"Co": 2.68}, "net_spin_moment_μB_per_formula_unit": 3.0}, "without_it_on_the_same_k_points": {"sizes_of_spin_moments_μB": {"Co": 2.69}, "net_spin_moment_μB_per_formula_unit": 3.0}}, "ground_state": {"method": "r²SCAN+U+rVV10", "program": "dft", "energy_above_hull_meV_per_atom": 55}, "notes_on_the_results": {"notes": ["The lowest orders that were compared lie within 1 meV per magnetic atom of each other, so in this method the crystal would order only below about 10 K, if at all, unless other pairs of spins couple more strongly.", "The magnetic order is undecided, since the lowest states are too close to rank with confidence. One of them has opposed spins and no net moment, and the values are for another.", "This is the lowest state found from five collinear starts. With the full k-points, and relaxed only where that promised a gain, the best other state, in which the share of Co–Co pairs that are opposed is none at 6.63 Å and all at 7.17 Å, lies within 0.1 meV per Co of it.", "The electrons with a U may settle in several states, and this is the lowest that a search found in this cell."]}}